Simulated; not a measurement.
{"formula": "TiTeSe4", "space_group": "Imma", "property": "refractive index and optical absorption", "method": {"name": "r²SCAN+rVV10 by independent particles, moved to HSE06's gap, without excitons, local fields, phonons or spin–orbit coupling", "program": "dft", "known_error": "In our tests on 54 crystals with direct gaps over 1.2 eV, it missed the refractive index measured below the gap by 3% on average, while Abbe numbers were about a quarter too high, and absorption near the edge was often only half the measured."}, "notes": ["Coordinates of k are in the reciprocal axes of the conventional cell."], "caution": "Some of these results are doubtful; see the notes after them.", "values": {"refractive_index_at_long_wavelengths": 4.5, "electronic_permittivity": 20.2, "refractive_index_at_589_nm": 3.56, "refractive_index_at_589_nm_by_polarisation": {"along a": 3.89, "along b": 3.81, "along c": 2.92}, "birefringence_at_long_wavelengths": 0.4, "birefringence_at_589_nm": 0.969, "abbe_number": null, "onset_of_direct_absorption_at_1_per_μm_eV": 0.83, "onset_above_band_gap_eV": 0.34, "onset_of_direct_absorption_at_10_per_μm_eV": 1.1, "direct_absorption_at_589_nm_per_μm": 30, "efficiency_of_an_ideal_solar_cell_0.5_μm_thick_by_direct_absorption_percent": 11.7}, "structure": {"cell": {"a": 7.315, "b": 7.739, "c": 10.918}, "sites": [["Ti", "4c", 0.25, 0.25, 0.25], ["Te", "4a", 0, 0, 0], ["Se", "8h", 0, 0.0144, 0.2514], ["Se", "8i", 0.2292, 0.25, 0.4861]], "relaxed_in": "r²SCAN+rVV10", "starting_structure": "a calculated one from the Alexandria database"}, "ground_state": {"method": "r²SCAN+rVV10", "program": "dft", "energy_above_hull_meV_per_atom": 25, "magnetic_order": "none"}, "notes_on_the_results": {"notes": ["Every transition is moved up by 0.35 eV, which makes the least direct gap 0.59 eV, as in HSE06. The band gap in HSE06 is 0.50 eV, and without phonons nothing is absorbed between the two.", "The transition across r²SCAN+rVV10's least direct gap, at the zone-boundary point k = (0, 0, 1), is weak: its Kane energy 2|p|²/m is 0.03 eV, as a mean over polarisations (0.00 along a, 0.08 along b and 0.00 along c). The first transition at that point whose mean Kane energy is 1 eV or more lies 0.18 eV higher.", "The polarisations' onsets lie close together: their spread, from where one reaches 1 per μm to where all do, is 0.05 eV.", "Up to 8 eV, the mean ε₂, smoothed, has peaks of 32 at 1.5 eV and 17 at 4.2 eV.", "Light of 589 nm lies above the direct gap, so the index there is the real part of a complex one, which we haven't tested and which can change fast with the wavelength. The mean index rises by 0.7197 from 656 to 486 nm, for an Abbe number of 3.6, which doesn't count, since the crystal absorbs at or near those wavelengths.", "Sunlight (AM1.5G) offers 66.8 mA/cm² above the band gap of 0.50 eV, of which a film 500 nm thick on a mirror, with no reflection at its front, absorbs 54.5 by direct transitions. With only the radiative loss of a perfect absorber with that gap, a film's efficiency would be 11.7%. That is as uncertain as the absorption near the edge.", "The shift exceeds the gap that it corrects, so the strength of the absorption near the edge is uncertain. If p, d or f levels of Te form a band edge, spin–orbit coupling mixes them, which can brighten a weak or forbidden transition, though not one that parity forbids.", "The onsets share the error of HSE06's gap. In our tests on 27 semiconductors to which it gave under 1 eV, HSE06 missed the measured gap by 0.2 eV on average.", "The remaining notes are on the crystal's structure and ground state.", "In r²SCAN+rVV10, a gap as narrow as this crystal's is often half the real one, or less."]}, "run_times": {"this_property": ["HSE06 single point with band energies, 2 runs (12 atoms, 48 k-points, bands at 4 k-points): 43 to 45 s each on 16 vCPUs (AMD EPYC).", "HSE06 single point (12 atoms, 48 k-points): 91 s on 16 vCPUs (AMD EPYC).", "r²SCAN+rVV10 single point with independent-particle optics, 2 runs (12 atoms, 5×5×5 k-mesh): 56 s (1 k-point for the optics, 26 empty bands) and 23 min (67 empty bands) on 4 vCPUs (AMD EPYC).", "Together these used 2.4 vCPU-hours."]}}